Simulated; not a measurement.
{"formula": "KPuBr5", "space_group": "C2/c", "property": "relaxed structure and formation energy", "method": {"name": "r²SCAN+rVV10", "program": "dft", "known_error": "On compounds of Pa to Cm in our tests, with or without rVV10, it missed over 50 measured formation enthalpies by 0.07 to 0.08 eV per atom and 147 volumes by 2.2% on average."}, "notes": ["A learned potential took the relaxation's first steps, and DFT finished it. No distortion of lower symmetry was looked for, except any that an order of spins or orbitals brings, so the crystal may be unstable against one.", "The values with spin–orbit coupling rest on a further run, with no atom moved and the spins started along c. All the others leave it out. With Pa to Cm we haven't tested the coupling's effect on the formation energy against measurement, and it can differ much between functionals and between programs.", "The hull is built from a list of measured and predicted phases of these elements, in the same method. Most of those were relaxed by a learned potential and then loosely by DFT, which in a few left the potential's cell as it was.", "In our tests the cohesive energies of Th to Cm missed by up to 1 eV per atom.", "The density takes Pu's mass number as 244.", "A label such as Br1 counts that element's sites, in the structure's order.", "The formation energy is relative to bcc K, distorted δ-Pu (not its usual form, antiferromagnetic in r²SCAN+rVV10, unlike the real metal) and solid Br₂.", "Our list of phases has no other structure of this formula, so none was compared.", "A partly filled 5f shell has several states in r²SCAN, and a calculation can end in one that is up to 0.1 eV per atom above the lowest, with another gap and another ranking of the magnetic orders.", "The moments on plutonium are the spins alone, without the orbital moment, which opposes the spin and is usually as large or larger. The real moments on plutonium, and their order, may be quite different, or they may vanish.", "Plutonium has no stable isotope, so this crystal is radioactive.", "Its gap is called direct or indirect in the zone of the magnetic cell, which is twice as large as the crystal's primitive cell and folds its bands. r²SCAN puts the filled 5f levels of plutonium too high and the empty ones too low, so the real gap may be much wider than r²SCAN's, as it was by 1.5 to 2 eV in our tests of three dioxides.", "r²SCAN+rVV10 can choose the wrong magnetic order, or give one to a crystal that really has none."], "caution": "Some of these results are doubtful; see the notes after them.", "values": {"formation_energy_eV_per_atom": -1.668, "energy_above_hull_meV_per_atom": 63, "cohesive_energy_eV_per_atom": 3.39, "band_gap_eV": 0.87, "gap_is_direct": true, "least_direct_gap_eV": 0.87, "density_g_per_cm3": 4.68, "volume_Å3_per_atom": 34.63, "magnetic_order": "antiferromagnetic", "kind_of_order_is_decided_in_this_method": true, "net_moment_μB_per_formula_unit": 0.0, "formation_energy_with_spin_orbit_eV_per_atom": -1.68, "band_gap_with_spin_orbit_eV": 0.78, "dimensions_of_bonding": 3, "is_polar": false, "nearest_neighbours_Å": {"Pu–Br": 2.69, "K–Br": 3.28}, "neighbours": {"K": "7 Br at 3.28 to 3.57 Å [3 more Br at 4.17 to 4.19 Å]", "Pu": "6 Br (2 at 2.69, 2 at 2.72 and 2 at 2.88 Å) [PuBr₆ octahedron, angles 85 to 95°]", "Br1": "2 Pu at 2.88 Å (164° apart) and 1 K at 3.39 Å", "Br2": "1 Pu at 2.72 Å and 2 K at 3.28 and 3.57 Å", "Br3": "1 Pu at 2.69 Å and 1 K at 3.53 Å"}, "lowest_mixture_of_other_formulas": [{"formula": "K2PuBr6", "space_group": "P2_1/c", "share_of_atoms": 0.643, "formation_energy_eV_per_atom": -1.814, "structure_is_from": "Alexandria"}, {"formula": "PuBr4", "space_group": "C2/c", "share_of_atoms": 0.357, "formation_energy_eV_per_atom": -1.583, "structure_is_by_analogy": true}], "energy_above_that_mixture_meV_per_atom": 63}, "structure": {"cell": {"a": 12.216, "b": 7.558, "c": 11.411, "beta": 113.04}, "sites": [["K", "4e", 0, 0.5035, 0.25], ["Pu", "4a", 0, 0, 0], ["Br", "4e", 0, 0.0546, 0.25], ["Br", "8f", 0.1151, 0.3163, 0.0341], ["Br", "8f", 0.2078, 0.1675, 0.6243]], "relaxed_in": "r²SCAN+rVV10", "before_relaxation": {"source": "a calculated one from the Alexandria database", "space_group": "C2/c", "cell": {"a": 12.891, "b": 8.737, "c": 11.231, "beta": 114.11}, "sites": [["K", "4e", 0, 0.4658, 0.25], ["Pu", "4a", 0, 0, 0], ["Br", "4e", 0, 0.0683, 0.25], ["Br", "8f", 0.081, 0.2918, 0.0044], ["Br", "8f", 0.2143, 0.1091, 0.6197]]}}, "notes_on_the_results": {"notes": ["The crystal's relaxation moved far from the starting structure.", "Through its 6 Br, Pu shares corners with 2 Pu (Pu–Br–Pu 164°). That count leaves out K."]}, "run_times": {"relaxation_and_ground_state": ["The learned potential PET-OMat, first guess at the structure, which DFT may not use (14 atoms): 10 s on 4 vCPUs (AMD EPYC).", "r²SCAN+rVV10 single point (14 atoms, 18 k-points, spin-polarised): 14 min on 4 vCPUs (Intel Xeon).", "r²SCAN+rVV10 single point, 19 runs (spin-polarised): from 20 s (14 atoms, 36 k-points, light settings) to 2.3 min (28 atoms, 48 k-points) on 16 vCPUs, summing to 23 min.", "r²SCAN+rVV10 relaxation, with its SCF unconverged (14 atoms, 45 k-points, spin-polarised): 2.8 min on 16 vCPUs (Intel Xeon).", "r²SCAN+rVV10 relaxation, 2 runs (14 atoms, spin-polarised): 2.6 min (48 k-points, 2 steps) and 33 min (45 k-points, 19 steps) on 16 vCPUs (Intel Xeon).", "r²SCAN+rVV10 single point with band energies, 3 runs (28 atoms, spin-polarised): from 2.7 min (18 k-points, bands at 12 k-points) to 4.5 min (48 k-points, bands at 61 k-points) on 16 vCPUs (Intel Xeon), summing to 10 min.", "r²SCAN+rVV10+SOC single point with band energies (28 atoms, 18 k-points, bands at 12 k-points): 24 min on 16 vCPUs (AMD EPYC).", "Together these used 26 vCPU-hours."]}}